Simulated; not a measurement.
{"formula": "Rb2NpI2Br4", "space_group": "I4/mmm", "property": "magnetic ground state among collinear orders", "method": {"name": "r²SCAN+U (U = 1 eV on Np)", "program": "dft", "known_error": "Our tests don't give its error for the magnetic order of a compound of Np or Pu, and it can choose the wrong order, or give one to a crystal that really has none."}, "notes": ["The moments are spins alone, and a site's is that within a sphere whose radius is about 0.4 of its atom's shortest bond.", "The values with spin–orbit coupling rest on a further run, with no atom moved and the spins started along c. All the others leave it out. A small change in an actinide's spin doesn't show that the coupling matters little.", "The moments on neptunium are the spins alone, without the orbital moment, which opposes the spin and is usually as large or larger. The real moments on neptunium, and their order, may be quite different, or they may vanish.", "With spin–orbit coupling a gap in r²SCAN+U is usually too narrow, so it needn't be nearer the real one than the gap without."], "caution": "Some of these results are doubtful; see the notes after them.", "structure": {"cell": {"a": 7.884, "c": 11.739}, "sites": [["Rb", "4d", 0, 0.5, 0.25], ["Np", "2a", 0, 0, 0], ["I", "4e", 0, 0, 0.2571], ["Br", "8h", 0.2469, 0.2469, 0]], "relaxed_in": "r²SCAN+U (U = 1 eV on Np)", "starting_structure": "a calculated one from the Alexandria database"}, "values": {"magnetic_order": "antiferromagnetic", "kind_of_order_is_decided_in_this_method": true, "net_moment_μB_per_formula_unit": 0.0, "site_moments_μB": {"Np": [3.01, -3.01], "I": [0.03, -0.03], "Br": [0.03, -0.03]}, "with_spin_orbit": {"sizes_of_spin_moments_μB": {"Np": 2.86}}, "without_it_on_the_same_k_points": {"sizes_of_spin_moments_μB": {"Np": 3.01}}, "list_of_orders": [{"order": "the ground state's order (spins opposed in none of the Np–Np pairs at 7.88 Å and all at 8.09 Å)", "energy_meV_per_magnetic_atom": -1.2}, {"order": "spins opposed in all of the Np–Np pairs at 7.88 Å and half at 8.09 Å", "energy_meV_per_magnetic_atom": -0.8}, {"order": "spins opposed in half of the Np–Np pairs at 7.88 Å and half at 8.09 Å", "energy_meV_per_magnetic_atom": -0.7}, {"order": "parallel spins", "energy_meV_per_magnetic_atom": 0}]}, "ground_state": {"method": "r²SCAN+U", "program": "dft", "energy_above_hull_meV_per_atom": 31}, "notes_on_the_results": {"notes": ["By their coarse meshes of k-points, the list's energies can be several meV off.", "Spins are parallel out to 7.88 Å, and opposed in all of the Np–Np pairs at 8.09 Å and in none at 11.15 Å. The spins form alternating (001) layers, 5.9 Å apart. With its spins parallel, the net moment is 3.00 μB per formula unit, which counts the spin outside the spheres too. The spins lie 7.9 Å or more apart and hardly couple, so they would be paramagnetic at all but the lowest temperatures.", "This is the lowest state found from four collinear starts. The list's distances and energies, per Np, are from rougher runs with fewer k-points, on the structure relaxed from parallel spins. With the full k-points, and relaxed only where that promised a gain, this state lies 1.2 meV per Np below parallel spins. Relaxing this order promised next to no gain, so its structure is the one to which the parallel start relaxed.", "The electrons with a U may settle in several states, and this is the lowest that a search found in this cell. A run that starts from free atoms' orbitals, with high parallel spins, ends instead in another insulating state. That lies 75 meV per atom above the lowest state that a search of the orbitals finds, with both on a starting guess that a learned potential had relaxed and DFT hadn't."]}}